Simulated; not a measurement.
{"formula": "C20H10F8O4", "space_group": "P-1", "property": "relaxed structure and formation energy", "method": {"name": "r²SCAN+rVV10", "program": "dft", "known_error": "On molecular and organic crystals with hydrogen in our tests, none with a Hubbard U, it put 14 formation energies 0.1 eV per atom below their measured enthalpies, and made volumes 5% too small, on average. Its competing phases and elements may have used any of our builds. Put on one zero, their energies agreed within 0.13 meV per atom in nine of ten, but about one magnetic run in fifty ended in another state."}, "notes": ["The hull is built from a list of measured and predicted phases of these elements, in the same method. Most of those were relaxed by a learned potential and then loosely by DFT, which in a few left the potential's cell as it was.", "The formation energy leaves out zero-point energy, which matters with so much hydrogen.", "The cohesive energy is relative to free atoms, and not to free molecules.", "An organic compound can lie far above the hull and still keep, since its bonds change only over high barriers.", "The groups are judged by their atoms' distances, and leave out bonds to metals.", "A label such as C1 counts that element's sites, in the structure's order.", "The formation energy is relative to graphite, H₂ molecules, O₂ molecules and F₂ molecules.", "Our list of phases has no other structure of this formula, so none was compared.", "In a crystal of molecules, the gap in r²SCAN+rVV10 was typically 35 to 45% narrower than by G₀W₀ in our tests."], "caution": "Some of these results are doubtful; see the notes after them.", "structure": {"cell": {"a": 4.45, "b": 5.555, "c": 17.761, "alpha": 93.5, "beta": 95.01, "gamma": 102.27}, "sites": [["C", "2i", 0.0621, 0.1125, 0.4837], ["C", "2i", 0.2707, 0.1261, 0.4327], ["C", "2i", 0.303, 0.5344, 0.1128], ["C", "2i", 0.2879, 0.4526, 0.6892], ["C", "2i", 0.3092, 0.7125, 0.8106], ["C", "2i", 0.3893, 0.3608, 0.4014], ["C", "2i", 0.3872, 0.3383, 0.0748], ["C", "2i", 0.4078, 0.6044, 0.1885], ["C", "2i", 0.3966, 0.5179, 0.7715], ["C", "2i", 0.4159, 0.7831, 0.8859], ["H", "2i", 0.0164, 0.7228, 0.4983], ["H", "2i", 0.0371, 0.4177, 0.6792], ["H", "2i", 0.3023, 0.2821, 0.0161], ["H", "2i", 0.3558, 0.9661, 0.414], ["H", "2i", 0.3668, 0.2921, 0.6673], ["O", "2i", 0.3143, 0.5549, 0.4169], ["O", "2i", 0.4047, 0.6642, 0.6483], ["F", "2i", 0.1166, 0.6606, 0.0767], ["F", "2i", 0.1188, 0.8352, 0.7747], ["F", "2i", 0.3123, 0.7919, 0.223], ["F", "2i", 0.3208, 0.9702, 0.9207]], "relaxed_in": "r²SCAN+rVV10", "before_relaxation": {"source": "a measured one from the Crystallography Open Database", "space_group": "P-1", "cell": {"a": 5.128, "b": 5.488, "c": 17.557, "alpha": 93.48, "beta": 97.57, "gamma": 104.33}, "sites": [["C", "2i", 0.0543, 0.1129, 0.4819], ["C", "2i", 0.2536, 0.1347, 0.4393], ["C", "2i", 0.2828, 0.5268, 0.1212], ["C", "2i", 0.3273, 0.4343, 0.6764], ["C", "2i", 0.3465, 0.6885, 0.8022], ["C", "2i", 0.3578, 0.3693, 0.4042], ["C", "2i", 0.3701, 0.3438, 0.0817], ["C", "2i", 0.3785, 0.599, 0.1988], ["C", "2i", 0.4339, 0.5069, 0.7612], ["C", "2i", 0.4436, 0.7619, 0.8797], ["H", "2i", 0.0199, 0.7484, 0.5111], ["H", "2i", 0.1278, 0.3924, 0.6679], ["H", "2i", 0.3024, 0.2932, 0.0292], ["H", "2i", 0.3295, 0.9975, 0.4315], ["H", "2i", 0.3842, 0.2858, 0.6585], ["O", "2i", 0.2711, 0.5538, 0.4087], ["O", "2i", 0.4353, 0.646, 0.6341], ["F", "2i", 0.1003, 0.6381, 0.0853], ["F", "2i", 0.1657, 0.7981, 0.7657], ["F", "2i", 0.2856, 0.7747, 0.2352], ["F", "2i", 0.3501, 0.9399, 0.9158]]}}, "values": {"formation_energy_eV_per_atom": -0.538, "energy_above_hull_meV_per_atom": 333, "cohesive_energy_eV_per_atom": 5.21, "band_gap_eV": 2.44, "gap_is_direct": false, "least_direct_gap_eV": 2.68, "density_g_per_cm3": 1.82, "volume_Å3_per_atom": 10.14, "magnetic_order": "none", "covalent_groups_of_non_metals_per_formula_unit": {"C20H10F8O4": 1}, "dimensions_of_bonding": 0, "is_polar": false, "nearest_neighbours_Å": {"C–H": 1.08, "C–O": 1.22, "C–F": 1.34, "C–C": 1.35}, "neighbours": {"C1, C2 and C7": "1 H at 1.08 to 1.09 Å and 2 C at 1.35 to 1.46 Å (C–C–C 118 to 123°)", "C3, C5, C8 and C10": "1 F at 1.34 Å and 2 C at 1.38 to 1.39 Å", "C4": "2 H at 1.09 Å (109° apart), 1 O at 1.45 Å and 1 C at 1.50 Å (O–C–C 108°)", "C6": "2 O at 1.22 and 1.35 Å and 1 C at 1.46 Å", "C9": "3 C (2 at 1.39 and 1 at 1.50 Å)", "H1, H2, H3, H4 and H5": "1 C at 1.08 to 1.09 Å", "O1": "1 C at 1.22 Å", "O2": "2 C at 1.35 and 1.45 Å (117° apart)", "F1, F2, F3 and F4": "1 C at 1.34 Å"}, "lowest_mixture_of_other_formulas": [{"formula": "C", "share_of_atoms": 0.441}, {"formula": "(H3O)(HF)3F", "space_group": "P-1", "share_of_atoms": 0.262, "formation_energy_eV_per_atom": -1.541, "structure_is_from": "the Materials Project"}, {"formula": "HF", "space_group": "Cmc2_1", "share_of_atoms": 0.191, "formation_energy_eV_per_atom": -1.678, "structure_is_from": "our own calculations"}, {"formula": "CO2", "space_group": "Pa-3", "share_of_atoms": 0.107, "formation_energy_eV_per_atom": -1.384, "structure_is_from": "the Materials Project"}], "energy_above_that_mixture_meV_per_atom": 333}, "measured": ["The calculation began from the structure of COD 4503996 (Mori and Matsumoto, Crystal Growth & Design, 2007, doi:10.1021/cg060643b).", "Measured: volume 11.25 Å³/atom (203 K, diffraction)."], "notes_on_the_results": {"notes": ["DFT reaches this structure both by itself and after a learned potential has taken the relaxation's first steps. No distortion of lower symmetry was looked for, except any that an order of spins or orbitals brings, so the crystal may be unstable against one.", "Its volume ends 10% smaller and its cell's a ends 13% shorter than in the measured structure from which it began. The calculation leaves out thermal and zero-point expansion.", "The strongest bonds, judged by their lengths, form separate C₂₀H₁₀O₄F₈ groups, and the shortest contact between those is H–O at 2.25 Å. Between atoms other than H it is F–F at 2.87 Å.", "No moments survive from a start with parallel spins.", "The band gap is indirect, from the zone-boundary point k = (0.5, 0, −0.5) to the zone-boundary point k = (0, 0, 0.5). The least direct gap lies at the zone-boundary point k = (0, 0, 0.5). Here k is in the reciprocal axes of the conventional cell."]}, "run_times": {"relaxation_and_ground_state": ["The learned potential PET-MAD, first guess at the structure, which DFT may not use (42 atoms): 25 s on 4 vCPUs (AMD EPYC).", "r²SCAN+rVV10 single point, 2 runs (42 atoms, 24 k-points, spin-polarised): 12 to 15 s each on 16 vCPUs (AMD EPYC).", "r²SCAN+rVV10 relaxation, 6 runs (42 atoms): from 9 s (24 k-points, 2 steps) to 41 s (24 k-points, 20 steps) on 16 vCPUs (AMD EPYC), summing to 2.5 min.", "r²SCAN+rVV10 single point with band energies, 3 runs (42 atoms, 24 k-points): from 7 s (bands at 15 k-points) to 12 s (bands at 95 k-points) on 16 vCPUs (AMD EPYC), summing to 27 s.", "Together these used 56 vCPU-minutes."]}}